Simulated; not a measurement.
{"formula": "PdS", "space_group": "P4_2/m", "property": "relaxed structure and ground state", "method": {"name": "OFR2", "program": "VASP 6.6.1", "in_general": "The crystal is relaxed with density functional theory in VASP, a plane-wave PAW code, using OFR2, a meta-GGA functional that takes the density's Laplacian in place of the orbitals' kinetic energy, with spin. DFT starts from a learned potential's guess (PET-MAD or PET-OMat) where that lies near the starting structure, and from the starting structure too where the guess goes far. A few collinear magnetic orders are tried wherever a moment survives, and the relaxation keeps the starting symmetry unless such an order lowers it. All this is at 0 K, for perfectly ordered crystals, without zero-point energy, spin–orbit coupling, a Hubbard U or long-range dispersion forces. VASP gives the energies, forces and stresses, and our own optimiser moves the atoms and the cell, with the stress corrected for the finite cutoff. In our tests 14 of 17 magnets with up to four atoms gave a result, for 4 to 38 core-hours each, and most larger ones hadn't after three hours on 16 CPUs. Its stress missed its energy's slope by enough to move the volumes of elemental H, Mn and Fe by 4 to 5%, and its forces on Zr were noisy by up to 0.08 eV/Å. Two elements that it doesn't take here converged in it to energies that seem too low by over 0.1 eV per atom, and a compound could do the same.", "caveats": ["In our tests this functional took one or more elements, which it isn't run on, to energies that seem too low by over 0.1 eV per atom. A compound could do the same."]}, "structure": {"cell": {"a": 6.438, "c": 6.616}, "sites": [["Pd", "2c", 0, 0.5, 0], ["Pd", "2e", 0, 0, 0.25], ["Pd", "4j", 0.4692, 0.2581, 0], ["S", "8k", 0.1937, 0.3076, 0.2286]], "relaxed_in": "OFR2", "starting_structure": "a measured one from the Crystallography Open Database", "before_relaxation": {"space_group": "P4_2/m", "cell": {"a": 6.429, "c": 6.611}, "sites": [["Pd", "2c", 0, 0.5, 0], ["Pd", "2e", 0, 0, 0.25], ["Pd", "4j", 0.4678, 0.2571, 0], ["S", "8k", 0.1936, 0.3075, 0.229]]}}, "values": {"volume_Å3_per_atom": 17.14, "density_g_per_cm3": 6.71, "formation_energy_eV_per_atom": -0.442, "band_gap_eV": 0.07, "least_direct_gap_eV": 0.19, "magnetic_order": "none"}, "measured": ["Measured at an unlisted temperature: a = 6.429 Å and c = 6.611 Å (Brese et al., Acta Crystallographica C, 1985; COD 9013399). The relaxed volume is 0.4% larger. In the measured cell, the relaxed fractional coordinates put every atom within 0.02 Å of its measured place."], "notes_on_the_results": {"notes": ["Relaxed PdS: space group P4_2/m, 16 atoms in the primitive cell, 17.14 Å³ per atom, 6.71 g/cm³", "Neighbours: Pd1 has 8 S (4 at 2.32 and 4 at 3.32 Å) [PdS₄ square, angles 81 to 99°]. Pd2 has 4 S at 2.34 Å [PdS₄ square]. Pd3 has 4 S (2 at 2.34 and 2 at 2.35 Å) [PdS₄ square, angles 80 to 100°]. S has 5 Pd (4 at 2.32 to 2.35 and 1 at 3.32 Å). The shortest Pd–Pd distance is 3.14 Å.", "Formation energy: −0.442 eV per atom, from fcc Pd (space group Fm-3m, ferromagnetic in OFR2, unlike the real metal) and orthorhombic S₈ (space group Fddd).", "Magnetism: no moments. No lower state came from starting with parallel spins.", "Band gap (OFR2): 0.07 eV, indirect, from Z to Γ. The least direct gap is 0.19 eV, at Γ."]}, "run_times": {"this_calculation": ["VASP, OFR2 single point, 2 runs (16 atoms, light settings): 3.7 min (3×3×3 k-mesh, spin-polarised) and 4.8 min (96 k-points) on 4 vCPUs.", "VASP, OFR2 single point, 3 runs (16 atoms): from 2.2 min (128 k-points) to 2.7 min (96 k-points, spin-polarised, light settings) on 16 vCPUs (Intel Xeon), summing to 7.5 min.", "The learned potential PET-OMat, finite-difference Hessian to precondition DFT's relaxation, 2 runs (16 atoms): 12 to 14 s each on 4 vCPUs.", "VASP, OFR2 relaxation, 2 runs (16 atoms, 3 steps): 3.0 min (36 k-points) and 4.3 min (96 k-points) on 16 vCPUs (Intel Xeon).", "VASP, OFR2 single point with band energies (16 atoms, 144 k-points, bands at 71 k-points): 5.3 min on 16 vCPUs (Intel Xeon).", "Together these used 5.9 vCPU-hours."]}}